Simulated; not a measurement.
{"what": "Modifying a surface, as before an etch: O replaced by 2 F, on fluorinated monoclinic ZrO₂(001), with 7.5 bridging F per nm²", "coverage": "6 exchanges in the cell, which is 5.6 per nm², or 3/2 for each (1×1) cell of the unreconstructed face", "series": "The coverage changes, through 1, 2, 3, 4 and 6 in the cell.", "method": "Plane-wave PAW DFT in our DFT code, with a smooth cutoff centred on 570 eV, a Γ-centred 2×2 mesh, a dipole correction, and Gaussian smearing of 0.02 eV, extrapolated to zero. Slabs and gases were relaxed in r²SCAN+rVV10. RPBE, rev-vdW-DF2 and HSE06 are single points on the r²SCAN+rVV10 structures and lattice, and of those only rev-vdW-DF2 has dispersion. The cell keeps the untreated lattice, so a modified layer can be strained. Energies have no zero-point, thermal or spin–orbit terms, and none is a barrier. Each slab's energy had a search for lower electronic states, spin-polarised ones included (a lighter one in HSE06). Each gas is the lowest of a few shapes, in each functional's own lowest spin, which needn't be the measured ground state.", "starting_surface": "Zr₃₂F₁₆O₅₆, over 107.3 Å². The slab was cut from the bulk crystal, with 4 trilayers, of which the lowest is held. Water was split on it, at places that were sought with the learned potential PET-MAD and ranked in r²SCAN+rVV10, and each OH was then replaced by F. Its back has the same ending, which is held too.", "search": "Basin hopping with short anneals, on the learned potentials PET-MAD-XS and PET-MAD-S (1.6), which have no spin, tried 14,594 structures, with the added atoms on the surface, in its bonds and beneath it. From the lowest, 200 more were tried on another learned potential. The surface's own atoms could move, but none was added or lost beyond the exchange, which fixes only the net composition. A structure didn't count if a molecule had come off, if two like added atoms had bonded, if one lay among the held atoms, or if it stood over 6 Å above the starting top. DFT calculated 17 of them and relaxed 16, with PET-MAD-S choosing the optimiser's steps. The lowest in this cell needn't be the real surface's form, nor one that it can reach.", "known_errors": "This surface's values haven't been checked against measurements. On elemental metals, r²SCAN+rVV10 overbound 14 measured adatoms by a mean 12% of their bonds (0.41 eV), and RPBE erred by 5%. Against nine measured enthalpies of reactions among main-group gases, the bare electronic energies were off by a mean 2% (0.16 eV) in r²SCAN+rVV10, 8% in RPBE, 5% in rev-vdW-DF2 and 2% in HSE06. Against four of tungsten's fluorides, which also lack spin–orbit coupling, r²SCAN+rVV10 overbound by a mean 7% (0.9 eV). Removal energies haven't been checked against measurements, and aren't etch rates. They can jump by several eV between coverages, with how well the hole heals. Of about 1,600 whose remaining atoms another calculation also reached, a fifth were over 10% lower with the rest in its lowest known form. RPBE's removal energies can be far below the others'. In one test each on Si, TiN and HfO₂, relaxing the slabs in RPBE at its own volume raised them by 1, 5 and 19% (up to 0.65 eV), which closed under a fifth of that difference. A second search, twice as hard and from another seed, ended over 0.05 eV a cell above or below the first in 3 of 78 plain overlayers, and in 33 of 76 rebuilt layers. Those 33 differed by a median 3% of the mean reaction energy (0.04 eV), and four by over 10%. On the same structures and one k-point, VASP differed from our DFT code by a mean 0.7% in both 173 reaction energies (0.01 eV) and 100 removal energies (0.03 eV). Lower structures can still have been missed. A rebuilt layer's shift of levels depends on the structure that its search ended in, which all the methods share. In 76 such layers a second search moved it by a mean 22% (0.24 eV) in r²SCAN+rVV10, and by up to 2 eV, with a change of sign. It moved 78 plain overlayers' shifts by a mean 4%, and seven of those by 0.05 to 0.5 eV.", "lowest_structure_in_r²SCAN+rVV10": "Back bonds broken in the cell, besides those of the atoms that were exchanged: 0. Added atoms that lie beneath a neighbour: 4.", "reaction_energies_eV (negative is downhill)": [{"reaction": "O(surface) + 2 HF(g) → 2 F(surface) + H₂O(g)", "mean_from_the_starting_surface": {"r²SCAN+rVV10": -1.58, "RPBE": -0.89, "rev-vdW-DF2": -1.32, "HSE06": -1.22}, "methods_on_its_sign": "they agree", "mean_from_4_to_6_in_the_cell": {"r²SCAN+rVV10": -1.24, "RPBE": -0.32, "rev-vdW-DF2": -0.92, "HSE06": -0.69}}, {"reaction": "O(surface) + F₂(g) → 2 F(surface) + 1/2 O₂(g)", "mean_from_the_starting_surface": {"r²SCAN+rVV10": -4.72, "RPBE": -3.93, "rev-vdW-DF2": -4.31, "HSE06": -4.42}, "methods_on_its_sign": "they agree"}], "taking_off_an_atom": {"about": "The energy to take one atom of the surface into the gas, alone or with ligands from within 5 Å. PET-MAD-S ranked up to 12 unlike atoms that have enough within that reach, mostly with only their own and the nearest others, and DFT relaxed what the easiest of those left behind. That had no further search, so each value is an upper bound on its reaction's energy in this cell. A lone atom was taken from a modified site. Bonds and moves are net changes, since a like atom can drop into the hole. Only these products were tried.", "from_this_surface": [{"leaves_as": "ZrF₄(g)", "its_unpaired_electrons_in_r²SCAN+rVV10": 0, "energy_eV": {"r²SCAN+rVV10": 3.69, "RPBE": 0.13, "rev-vdW-DF2": 2.7, "HSE06": 1.96}, "methods_on_the_sign": "they agree", "bonds_cut": {"Zr–O": 3, "Zr–F": 9}, "its_ligands": "It had 4 of its 4 ligands, but by the net change it left 3 of those behind, and took 3 from other atoms.", "atoms_tried": 4, "largest_move_of_the_rest_Å": 0.89}]}, "the_modified_layer": {"about": "All in r²SCAN+rVV10, as means over each group. For the surface's own atoms, two numbers are the values before and after the modification. Bonds are judged by distance. A back bond joins two of the starting surface's atoms, other than H and terminal groups, and counts as broken once it's 25% longer or another atom has gone into it. ICOHP (more negative for a stronger covalent bond, and not a bond energy) and the bond order ICOBI come from our DFT code's own, still provisional projection, and compare only between bonds of the same elements. Bader's charges are left out where their basins are in doubt. Löwdin's depend on the projection, and show only trends.", "added_atoms": [{"atoms": "4 F, bonded to 3 Zr, with at least one of those over 0.6 Å above it", "height_over_those_Å": 0.36, "Bader_charge_e": -0.79, "Löwdin_charge_e": -0.48, "F–Zr": {"length_Å": 2.286, "range_Å": [2.18, 2.47], "ICOHP_eV": -2.43, "ICOBI": 0.25}}, {"atoms": "4 F, bonded to 1 Zr", "height_over_those_Å": 1.62, "Bader_charge_e": -0.65, "Löwdin_charge_e": -0.39, "F–Zr": {"length_Å": 1.889, "ICOHP_eV": -7.08, "ICOBI": 0.92}}, {"atoms": "4 F, bonded to 2 Zr", "height_over_those_Å": 1.0, "Bader_charge_e": -0.73, "Löwdin_charge_e": -0.42, "F–Zr": {"length_Å": 2.091, "range_Å": [2.05, 2.14], "ICOHP_eV": -3.99, "ICOBI": 0.44}}], "lowest_and_highest_added_atom_over_the_starting_top_Å": [-1.91, 0.73], "mean_distance_to_the_nearest_like_added_atom_Å": {"F": 2.53}, "the_surface's_atoms": [{"atoms": "4 Zr, bonded to 1 F of the added atoms", "rise_Å": -0.01, "Bader_charge_e": [2.68, 2.69], "change_of_Löwdin_charge_e": 0.01, "back_bonds_an_atom": {"before": 7.0, "kept": 6.5, "lost_in_the_exchange": 0.5}, "kept_back_bonds": {"to": "O", "length_Å": [2.16, 2.161], "ICOHP_eV": [-4.09, -4.09], "ICOBI": [0.521, 0.525]}}, {"atoms": "6 Zr, bonded to 2 F of the added atoms", "rise_Å": -0.05, "Bader_charge_e": [2.71, 2.78], "change_of_Löwdin_charge_e": 0.09, "back_bonds_an_atom": {"before": 6.7, "kept": 5.3, "lost_in_the_exchange": 1.3}, "kept_back_bonds": {"to": "F, O", "length_Å": [2.171, 2.151], "ICOHP_eV": [-3.66, -3.87], "ICOBI": [0.445, 0.475]}}, {"atoms": "2 Zr, bonded to 4 F of the added atoms", "rise_Å": 0.24, "Bader_charge_e": [2.69, 2.84], "change_of_Löwdin_charge_e": 0.18, "back_bonds_an_atom": {"before": 6.0, "kept": 4.0, "lost_in_the_exchange": 2.0}, "kept_back_bonds": {"to": "F, O", "length_Å": [2.135, 2.221], "ICOHP_eV": [-3.82, -3.33], "ICOBI": [0.458, 0.399]}}], "broken_back_bonds_in_the_cell": 0}, "levels_eV": {"about": "The edges are the highest filled and lowest empty levels on the mesh, from the vacuum over the top face. The whole slab's are often states of its untreated back, so the upper half's take only levels with a third or more of their weight above about the starting slab's middle, and can jump by 1 eV or more as a level crosses that share. They are a thin slab's, which may be surface states, and aren't the bulk's ionisation energy or electron affinity.", "edges": {"r²SCAN+rVV10": {"before": {"whole_slab": [-8.14, -3.7], "upper_half": [-8.15, -3.7]}, "after": {"whole_slab": [-9.33, -4.97], "upper_half": [-9.5, -4.97]}}, "HSE06": {"before": {"whole_slab": [-8.92, -3.36], "upper_half": [-8.93, -3.36]}, "after": {"whole_slab": [-10.19, -4.72], "upper_half": [-10.37, -4.72]}}}, "rise_of_the_vacuum_level_over_the_held_atoms'_potential": {"r²SCAN+rVV10": 1.2, "RPBE": 1.16, "rev-vdW-DF2": 1.13, "HSE06": 1.29}}, "other_structures": {"others_that_r²SCAN+rVV10_relaxed_to_within_0.01_to_0.2_eV_a_cell": 5, "some_with_other_sites_or_bonds (which needn't be the next lowest)": [{"r²SCAN+rVV10_energy_above_this_one_eV_a_cell": 0.04, "added_atoms": "7 F bonded to 2 Zr; 3 F bonded to 1 Zr; 2 F bonded to 3 Zr, with at least one of those over 0.6 Å above it. Broken bonds of the surface's own: 1."}]}, "structure": {"about": "Relaxed in r²SCAN+rVV10, in Cartesian Å, and without its 56 deepest atoms.", "cell": [[10.255, 0.0, 0.0], [0.0, 10.464, 0.0], [0.0, 0.0, 30.0]], "added": ["F 9.79 0.79 13.20", "F 4.66 0.79 13.20", "F 4.96 5.90 13.11", "F 10.09 5.90 13.11", "F 7.69 6.63 12.24", "F 2.56 6.63 12.24", "F 7.48 1.49 12.22", "F 2.36 1.49 12.22", "F 5.06 7.18 10.84", "F 10.19 7.18 10.84", "F 6.03 5.03 10.57", "F 0.90 5.03 10.57"], "others": ["F 8.00 9.18 12.41", "F 2.87 9.18 12.41", "F 7.71 4.10 12.38", "F 2.58 4.10 12.38", "F 5.09 3.51 12.12", "F 10.21 3.51 12.12", "Zr 4.07 5.27 11.57", "Zr 9.20 5.27 11.57", "F 5.65 9.51 11.56", "F 0.52 9.51 11.56", "Zr 9.08 0.34 11.51", "Zr 3.96 0.34 11.51", "Zr 7.04 8.09 10.95", "Zr 1.91 8.09 10.95", "Zr 6.72 2.90 10.89", "Zr 1.59 2.90 10.89", "O 5.19 1.58 10.52", "O 0.06 1.58 10.52", "O 3.32 3.91 9.97", "O 8.45 3.91 9.97", "O 3.33 9.22 9.97", "O 8.46 9.22 9.97", "O 8.06 6.55 9.76", "O 2.93 6.55 9.76", "O 7.89 1.28 9.76", "O 2.76 1.28 9.76", "O 6.13 8.67 9.11", "O 1.01 8.67 9.11", "O 1.01 3.31 8.90", "O 6.14 3.31 8.90", "Zr 9.43 2.36 8.72", "Zr 4.30 2.36 8.72", "Zr 9.47 7.69 8.69", "Zr 4.35 7.69 8.69", "Zr 2.11 5.00 8.42", "Zr 7.24 5.00 8.42", "Zr 7.24 10.26 8.35", "Zr 2.11 10.26 8.35", "O 5.55 6.15 8.06", "O 0.42 6.15 8.06", "O 5.50 0.82 7.98", "O 0.38 0.82 7.98"]}, "beyond_DFT": {"method": "The RPA is exact exchange and the random-phase approximation's correlation on PBEsol's orbitals, in our DFT code, as single points without spin on the r²SCAN+rVV10 structures, and rSE adds renormalised single excitations. The slabs have one shifted k-point, or 2×2 where that needed a large correction, and 10 Å or more of vacuum, and the response a cutoff of 200 eV, with our DFT code's own corrections for the mesh and that cutoff. A 2×2 mesh moved three such energies by at most 2%, and six with large corrections by 1 to 22% (about 0.02 eV at most). 400 eV moved three on Si(100) by about 1%. These values haven't been checked against measurements.", "k_mesh": "1×1", "reaction": "O(surface) + 2 HF(g) → 2 F(surface) + H₂O(g)", "mean_from_the_starting_surface_eV": {"RPA": -1.25, "RPA+rSE": -1.63}, "doubts": ["rSE may overbind on a metal with an empty d shell: against 13 measured adsorptions on TiO₂ it did so by a mean 29% (0.23 eV), where the plain RPA erred by 8%."]}, "run_times": ["r²SCAN+rVV10 relaxation of the starting surface in our DFT code, with other functionals' single points (104 atoms): 1,384 s on 16 vCPUs (Intel Xeon).", "r²SCAN+rVV10 relaxations of a gas in our DFT code, with other functionals' single points, 5 runs (2 to 5 atoms): 143 to 1,851 s each on 8 vCPUs (AMD EPYC, Intel Xeon).", "relaxations with the treatment undone, on the learned potential PET-MAD-S (1.6): 255 s on 16 vCPUs (AMD EPYC).", "HSE06 single points in our DFT code, from r²SCAN+rVV10's states (104 atoms): 1,161 s on 32 vCPUs (AMD EPYC 9755).", "basin hopping on the learned potentials PET-MAD-XS and PET-MAD-S (1.6), 2 runs (110 atoms): 2,488 to 2,916 s each on 16 vCPUs (Intel Xeon).", "random changes to structures, with no calculation: 6 s on 4 vCPUs (Intel Xeon).", "relaxations with a learned potential, and not DFT (110 atoms): 24 s on one shared H100.", "r²SCAN+rVV10 relaxations of a coverage's candidates in our DFT code, with other functionals' single points (110 atoms): 1,872 s on 16 vCPUs (AMD EPYC).", "r²SCAN+rVV10 relaxations of the surfaces that products leave behind, in our DFT code, with other functionals' single points (105 atoms): 739 s on 16 vCPUs (Intel Xeon).", "HSE06 single points in our DFT code, from r²SCAN+rVV10's states (110 atoms): 72 s on one H100.", "the RPA on PBEsol's orbitals, in our DFT code, 3 runs (3 to 110 atoms): 14 to 46 s each on one H100.", "the RPA on PBEsol's orbitals, in our DFT code (2 atoms): 10 s on one H200."]}